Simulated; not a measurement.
{"formula": "Sc2CoNi", "space_group": "Fm-3m", "property": "magnetic ground state among collinear orders", "method": {"name": "r²SCAN", "program": "dft", "known_error": "On metals of V to Ni other than oxides and halides in our tests, it told rightly whether a magnet has a net moment or is an antiferromagnet in 82 of 96, made strong magnets' net moments 14% too large on average, and gave moments to 13 of 22 that have no magnetic order. Its competing phases and elements may have used any of our builds. Put on one zero, their energies agreed within 0.13 meV per atom in nine of ten, but about one magnetic run in fifty ended in another state."}, "notes": ["The moments are spins alone, and a site's is that within a sphere whose radius is about 0.4 of its atom's shortest bond.", "The polarisation is averaged over about 0.1 eV.", "Moments that are too large can reverse the polarisation's sign, as they do in iron.", "r²SCAN puts the magnetic metals Cr, Fe and Co too low in energy beside many of their compounds, so one that has been made can seem unstable, most of all where that element is among its competing phases.", "In our tests r²SCAN made most magnetic metals' net moments too large, a few by over half. A weak moment can be several times too large, and even a large one may not be real."], "caution": "Some of these results are doubtful; see the notes after them.", "values": {"magnetic_order": "ferromagnetic", "kind_of_order_is_decided_in_this_method": true, "net_moment_μB_per_formula_unit": 1.06, "magnetisation_T": 0.2, "site_moments_μB": {"Sc": -0.18, "Co": 1.38, "Ni": 0.58}, "spin_polarisation_at_fermi_level_percent": 73, "list_of_orders": [{"order": "parallel spins", "energy_meV_per_magnetic_atom": 0}, {"order": "spins opposed in 1/3 of the Co–Ni pairs at 3.16 Å and 2/3 of the Co–Co pairs at 4.47 Å (0.2 μB on Ni)", "energy_meV_per_magnetic_atom": 22}, {"order": "spins opposed in 1/6 of the Co–Ni pairs at 3.16 Å and 1/3 of the Co–Co pairs at 4.47 Å (0.4 μB on Ni)", "energy_meV_per_magnetic_atom": 38}]}, "structure": {"cell": {"a": 6.315}, "sites": [["Sc", "8c", 0.25, 0.25, 0.25], ["Co", "4a", 0, 0, 0], ["Ni", "4b", 0.5, 0.5, 0.5]], "relaxed_in": "r²SCAN", "starting_structure": "a calculated one from the Materials Project"}, "ground_state": {"method": "r²SCAN", "program": "dft", "energy_above_hull_meV_per_atom": 11}, "notes_on_the_results": {"notes": ["By their coarse meshes of k-points, the list's energies can be several meV off.", "The crystal lies 11 meV per atom above another structure of this formula, one from Alexandria in space group P4/mmm.", "This is the lowest state found from nine collinear starts. The list's distances and energies, per Co or Ni atom, are from rougher runs with fewer k-points, on the structure relaxed from parallel spins. With the two compared states relaxed and with the full k-points, the best other state lies 23 meV per Co or Ni atom higher. The list leaves out further states, from +98 up."]}}